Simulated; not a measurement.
{"formula": "Mg2SnGeN4", "space_group": "Pmn2_1", "property": "second-order optical susceptibility", "method": {"name": "r²SCAN perturbation theory to third order, for the electrons at low frequency with the ions held", "program": "The DFT code, with our own scripts for the figures over directions", "known_error": "In our tests on 17 crystals with gaps over 1.5 eV in r²SCAN, a main entry was typically 15% from the one measured with infrared light and at worst 3 times it, in NaNO₂, and small entries were far rougher."}, "notes": ["The response has local fields but no excitons, and keeps r²SCAN's own gap, which is about 1.9 eV on its k-mesh, though a mesh can miss the band edges.", "d is half of χ⁽²⁾, in Voigt's notation with x, y and z along a, b and c. Symmetry, and Kleinman's at low frequency, gives the entries that aren't listed, and all change sign in the inverted crystal.", "A powder's d is Kurtz and Perry's root mean square over orientations, which ignores phase matching. The largest d is a size, without its sign.", "The values leave out spin–orbit coupling.", "The remaining notes are on the crystal's structure and ground state.", "The gap in r²SCAN is typically 20 to 30% too narrow, by our tests."], "structure": {"cell": {"a": 6.532, "b": 5.856, "c": 5.329}, "sites": [["Mg", "4b", 0.249, 0.1658, 0], ["Sn", "2a", 0, 0.3462, 0.4962], ["Ge", "2a", 0, 0.6665, 0.9935], ["N", "2a", 0, 0.364, 0.1066], ["N", "2a", 0, 0.6693, 0.6445], ["N", "4b", 0.2337, 0.824, 0.1063]], "relaxed_in": "r²SCAN", "starting_structure": "a calculated one from the Alexandria database"}, "values": {"powder_d_pm_per_V": 0.92, "largest_d_with_pump_and_harmonic_polarised_alike_pm_per_V": 1.41, "light_polarised_for_that_d": "at θ = 52° from z and φ = 90° from x", "d_pm_per_V": {"d32": 1.14, "d31": 0.5, "d33": 0.45}, "refractive_indices_for_light_polarised": {"along a": 2.325, "along b": 2.173, "along c": 2.289}, "miller_ratio_pm_per_V": 0.013}, "ground_state": {"method": "r²SCAN", "program": "dft", "energy_above_hull_meV_per_atom": 19, "magnetic_order": "none"}, "notes_on_the_results": {"notes": ["Miller's ratio is the powder's d over the cube of the mean linear susceptibility. The run bounds its own numerical error at 0.01 pm/V in an entry of d."]}, "run_times": {"this_property": ["r²SCAN DFPT Raman tensors and χ⁽²⁾ with their ground state (16 atoms, 80 k-points, 294-point k-mesh for the density and further k-points of its own for the field's response): 3.5 min on 16 vCPUs (AMD EPYC)."]}}